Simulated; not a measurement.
{"material": "amorphous Ge₁₆Se₅₀Te₃₄", "nominal_atomic_percent": {"Ge": 16.0, "Se": 50.0, "Te": 34.0}, "how_its_cells_were_made": "A learned potential (a NEP) cooled 6 melts of about 100 atoms (starting temperature 1200 K) at 0.7 K/ps, under 0.3 GPa, and another, PET-MAD, annealed them. VASP, in r²SCAN+rVV10 without spin, then relaxed each glass's atoms and volume at 0 K. The melts were cooled under a load, which was chosen to bring six trial glasses near their measured densities. So fast a quench leaves more disorder than a real glass has, and the composition may really crystallise or unmix.", "cells": 6, "density": {"method": "The volume that VASP's r²SCAN+rVV10 gave after the learned potential's quench.", "known_error": "It was about 4% under the measured density in 32 chalcogenide glasses and films.", "g_per_cm3": 4.81}, "thermal_conductivity": {"method": "Calculated by the harmonic theory of Allen and Feldman, in r²SCAN+rVV10 without spin, by our plane-wave PAW DFT code. That relaxed each cell's atoms again at its volume, to 0.003 eV/Å, and found its force constants by perturbation theory, at 300 eV and Γ. They were interpolated to 4×4×4 wavevectors, with the long-ranged forces of the Born charges. Those forces are left out in cells 3, 5 and 6, where the filled and empty levels at that k-point, which may be a defect's, lie within 0.5 eV, and the levels there are smeared by 0.05 eV. A mode's diffusivity sums its couplings to the others by the heat flux, and we gave that sum's delta function a Gaussian's standard deviation of 0.32 to 0.33 meV, which is four spacings of the lower half of the modes. The modes have Bose–Einstein statistics, and the structure is frozen at every temperature. Anharmonicity, the long free paths of sound waves, any electrons' heat and a film's interfaces are left out.", "known_error": "It usually reads low, and it failed its check on changes. For about 35 chalcogenide glasses and films at room temperature, it gave a median of about 0.75 of the measured value, and 0.6 to 1.15 for eight in ten. Most bulk selenides read about 0.7, as did Ge₂Sb₂Te₅, the best-measured film, while one laboratory's films and two Te-rich glasses mostly read high. It followed the changes among bulk Ge–Ga–Se glasses, but among like tellurides it did worse than assuming none. Other temperatures are unchecked, and many such glasses soften or crystallise below 600 K.", "numerical_tests": "In tests on about ten chalcogenide cells, another k-point moved the value at 300 K by up to 4%, and the recommended 500 eV by about 1% at most. Leaving out the Born charges' forces lowered it by 2 to 6%. VASP's force constants, with our own sum, gave 7% more in one cell. Twice the atoms moved GeSe₂'s by −1 ± 3%.", "cautions": ["Some of these results are doubtful; see the notes after them."], "at_300_k_w_per_m_k": 0.129, "its_standard_error_over_the_cells": 0.003, "by_cell_at_300_k_w_per_m_k": {"1": 0.134, "2": 0.139, "3": 0.125, "4": 0.118, "5": 0.122, "6": 0.134}, "thermal_diffusivity_at_300_k_mm2_per_s": 0.106, "by_temperature_w_per_m_k": {"100 K": 0.121, "150 K": 0.125, "200 K": 0.127, "250 K": 0.128, "300 K": 0.129, "400 K": 0.129, "500 K": 0.13, "600 K": 0.13}, "notes_on_the_results": {"cautions": ["In cell 6, some interpolated modes away from Γ are imaginary, and are left out."]}}, "minimum_thermal_conductivity": {"method": "Cahill and Pohl's formula, for comparison, with the speeds of sound from Voigt's averages of VASP's r²SCAN+rVV10 elastic constants. For those a learned potential proposed how the ions follow a strain.", "known_error": "It reads high. For about 35 chalcogenides, the value at 300 K was a median 1.3 times the measured one, and 1.1 to 2.1 for eight in ten. Such cells' Young's moduli average about 14% under the measured ones, so the speeds are probably a little low.", "longitudinal_and_transverse_speeds_km_per_s": [2.12, 1.16], "at_300_k_w_per_m_k": 0.24, "at_high_temperature_w_per_m_k": 0.24}, "thermodynamics": {"method": "Our harmonic sums over the same r²SCAN+rVV10 modes of our DFT code, at constant volume.", "known_error": "They weren't checked against measurements. They leave out anharmonicity, expansion, the glass transition and the configurational entropy.", "heat_capacity_j_per_g_k": {"100 K": 0.196, "150 K": 0.226, "200 K": 0.241, "250 K": 0.248, "300 K": 0.253, "400 K": 0.258, "500 K": 0.26, "600 K": 0.261}, "vibrational_entropy_at_300_k_j_per_k_and_mole_of_atoms": 44.7, "zero_point_energy_mev_per_atom": 23.6}, "vibrations": {"method": "Our sums over the same harmonic r²SCAN+rVV10 modes and Allen–Feldman diffusivities of our DFT code, with the cells pooled. A participation ratio is 1 where all atoms share a mode's energy equally.", "known_error": "They weren't checked against measurements. In four cells of various glasses, VASP's wavenumbers agreed within about 5 cm⁻¹ (root mean square). So small a cell describes the lowest band poorly, and overstates a localised mode's participation ratio.", "columns": ["per cent of the modes", "their mean diffusivity in mm²/s", "per cent of the conductivity at 300 K", "their mean participation ratio at Γ", "per cent of the infrared intensity at Γ, by the Born charges of cells 1, 2 and 4"], "by_wavenumber_per_cm": {"0 to 20": [3.5, 0.419, 14.4, 0.39, 0.4], "20 to 40": [10.9, 0.258, 27.7, 0.44, 2.1], "40 to 60": [12.5, 0.179, 22.0, 0.43, 3.9], "60 to 80": [12.5, 0.137, 16.7, 0.43, 5.3], "80 to 100": [11.5, 0.093, 10.3, 0.38, 6.2], "100 to 120": [7.5, 0.053, 3.8, 0.28, 4.1], "120 to 140": [4.1, 0.029, 1.1, 0.17, 5.8], "140 to 160": [3.2, 0.017, 0.5, 0.09, 5.1], "160 to 180": [4.6, 0.013, 0.5, 0.08, 5.1], "180 to 200": [6.3, 0.011, 0.6, 0.08, 6.1], "200 to 220": [4.6, 0.007, 0.3, 0.06, 6.0], "220 to 240": [3.7, 0.004, 0.1, 0.05, 7.3], "240 to 260": [4.6, 0.014, 0.6, 0.1, 19.0], "260 to 280": [4.6, 0.016, 0.6, 0.1, 11.2], "280 to 300": [4.0, 0.011, 0.4, 0.09, 7.7], "300 to 320": [1.8, 0.008, 0.1, 0.08, 4.8], "320 to 340": [0.1, 0.0, 0.0, 0.04, 0.0]}}, "dielectric_response": {"method": "Perturbation theory in r²SCAN+rVV10 by our DFT code, on one shifted k-point, with the ions' part from the harmonic modes at Γ. One soft mode can dominate that part in a cell, so these are medians over cells 1, 2 and 4.", "known_error": "These weren't checked against measurements, and defect levels in a quenched cell's gap can inflate them. In 99 chalcogenide cells the electronic constant was a median 6% above that of a method in VASP, and the static one 9%. In cells 1 and 2, the program warned that the k-points may be too few for this response.", "electronic_dielectric_constant": 10.6, "static_dielectric_constant": 18.1, "mean_born_charges_e": {"Ge": 2.63, "Se": -1.25, "Te": 0.58}}, "run_times": ["r²SCAN+rVV10 relaxation, perturbation theory with a field and Allen–Feldman sums in our DFT code, 3 runs (100 atoms): 1,357 to 3,520 s each on 16 vCPUs (AMD EPYC).", "r²SCAN+rVV10 relaxation, perturbation theory and Allen–Feldman sums in our DFT code, 3 runs (100 atoms): 2,829 to 3,701 s each on 16 vCPUs (AMD EPYC)."]}